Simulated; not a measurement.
{"formula": "C10H14CrN2NaO8", "space_group": "C2/c", "property": "magnetic ground state among collinear orders", "method": {"name": "r²SCAN+rVV10", "program": "dft", "known_error": "On insulators without a U in our tests, it told rightly whether a magnet has a net moment or is an antiferromagnet in 124 of 135, missed measured ordered moments by 0.4 μB on average, and gave an order to 9 of 22 that really have none. Its competing phases and elements may have used any of our builds. Put on one zero, their energies agreed within 0.13 meV per atom in nine of ten, but about one magnetic run in fifty ended in another state."}, "notes": ["The moments are spins alone, and a site's is that within a sphere whose radius is about 0.4 of its atom's shortest bond.", "This is the lowest state found from nine collinear starts.", "Without a U, the gap in r²SCAN+rVV10 of a compound with moments on an open d shell can be several times too narrow."], "caution": "Some of these results are doubtful; see the notes after them.", "structure": {"cell": {"a": 16.426, "b": 6.09, "c": 13.569, "beta": 113.23}, "sites": [["Na", "4e", 0, 0.4761, 0.25], ["Cr", "4a", 0, 0, 0], ["C", "8f", 0.108, 0.2009, 0.6894], ["C", "8f", 0.1134, 0.1531, 0.4096], ["C", "8f", 0.1456, 0.3169, 0.096], ["C", "8f", 0.166, 0.0292, 0.9835], ["C", "8f", 0.1739, 0.0604, 0.6645], ["O", "8f", 0.0274, 0.2064, 0.6191], ["O", "8f", 0.0404, 0.2099, 0.4177], ["O", "8f", 0.1335, 0.308, 0.7732], ["O", "8f", 0.1391, 0.2342, 0.3439], ["N", "8f", 0.1326, 0.0808, 0.0676], ["H", "8f", 0.1042, 0.4142, 0.0269], ["H", "8f", 0.1264, 0.3475, 0.1628], ["H", "8f", 0.157, 0.173, 0.9321], ["H", "8f", 0.2084, 0.0431, 0.2339], ["H", "8f", 0.2154, 0.359, 0.1197], ["H", "8f", 0.2366, 0.0115, 0.5193], ["H", "8f", 0.2239, 0.1672, 0.655]], "relaxed_in": "r²SCAN+rVV10", "starting_structure": "a measured one from the Crystallography Open Database"}, "values": {"magnetic_order": "ferromagnetic", "kind_of_order_is_decided_in_this_method": false, "net_moment_μB_per_formula_unit": 3.0, "magnetisation_T": 0.11, "site_moments_μB": {"Cr": 2.4}}, "ground_state": {"method": "r²SCAN+rVV10", "program": "dft", "energy_above_hull_meV_per_atom": 155}, "notes_on_the_results": {"notes": ["The lowest orders that were compared lie within 1 meV per magnetic atom of each other, so in this method the crystal would order only below about 10 K, if at all, unless other pairs of spins couple more strongly.", "Its volume ends 6% smaller than in the measured structure from which it began. The calculation leaves out thermal and zero-point expansion.", "The magnetic order is undecided, since the lowest states are too close to rank with confidence. One of them has opposed spins and no net moment, and the values are for another."]}}